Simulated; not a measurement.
{"formula": "SrPtAl11", "space_group": "C2/m", "property": "Bader charges", "method": {"name": "r²SCAN, with Bader's analysis of the density", "program": "our DFT code", "known_error": "In our tests on over 100 crystals, our DFT code's and VASP's mean charges of an element differed by 0.01 e in the median, and by about 0.3 e at most, in perchlorates, where our DFT code's match a calculation with all the electrons."}, "notes": ["Sites are numbered by element in the order of the structure's list, and are given only where an element's atoms differ by 0.05 e or more.", "A Bader charge is not an oxidation state: in a salt it's usually smaller, and in an alloy it also counts how the atoms share the space.", "Our own script averages the atoms' charges, and gives any maximum of the density on a bond between two like atoms of a non-metal or metalloid to those atoms.", "Electrons between the atoms, as in an electride, count as an atom's unless the density has a maximum there.", "The values leave out spin–orbit coupling."], "structure": {"cell": {"a": 5.208, "b": 12.859, "c": 7.242, "beta": 109.73}, "sites": [["Sr", "2a", 0, 0, 0], ["Pt", "2d", 0, 0.5, 0.5], ["Al", "2c", 0, 0, 0.5], ["Al", "4e", 0.25, 0.25, 0], ["Al", "8j", 0.1116, 0.3883, 0.2324], ["Al", "8j", 0.172, 0.1775, 0.3569]], "relaxed_in": "r²SCAN", "starting_structure": "a calculated one from the Alexandria database"}, "values": {"mean_charges_e": {"Sr": 1.27, "Pt": -3.9, "Al": 0.24}, "charges_of_unlike_sites_e": {"Al1": 0.75, "Al2": -0.06, "Al3": 0.15, "Al4": 0.36}, "mean_basin_volumes_Å3": {"Sr": 18.1, "Pt": 34.5, "Al": 16.0}}, "ground_state": {"method": "r²SCAN", "program": "our DFT code", "energy_above_hull_meV_per_atom": 78, "magnetic_order": "none"}, "run_times": {"this_property": ["Our DFT code, r²SCAN single point with Bader charges (13 atoms, 384 k-points): 23 s on 16 vCPUs (Intel Xeon)."]}}